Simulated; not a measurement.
{"formula": "Pr2Tl", "space_group": "Pmmn", "property": "Raman spectrum", "method": {"name": "harmonic modes at Γ, from force constants by displacements in r²SCAN", "program": "Our DFT code, with our own scripts for the modes and their symmetries", "known_error": "In our tests on 8 metals, half of 23 measured Raman lines were met within 2.1%, but three were 13 to 15% off."}, "notes": ["The lines' areas aren't calculated.", "Scattering by magnons is left out.", "The k-points can move a metal's low modes far: in our tests a denser mesh raised one by half in one metal, and made a large imaginary one real in another.", "The vibrations are calculated without spin–orbit coupling, which can shift them with such heavy atoms.", "Our tests of these vibrations against measurement had no crystal with a partly filled 4f shell in the core.", "The remaining notes are on the crystal's structure and ground state.", "Pr is calculated as trivalent, with its 4f electrons held in the core, so their moment and levels are left out. Its PAW file is pslibrary's, regenerated with an added f projector that was set by agreement with VASP.", "The ground state's values with spin–orbit coupling are our DFT code's without it, plus the changes that VASP finds in r²SCAN, since our DFT code can't add it with our PAW files that hold 4f electrons in the core.", "r²SCAN can give a metal moments that are too large, or that the real one lacks, and can choose the wrong order."], "caution": "Some of these results are doubtful; see the notes after them.", "values": {"lines_allowed_by_symmetry": 18, "strongest_line_cm-1": null, "strongest_line_percent_of_area": null, "strongest_line_efficiency_1e-9_per_cm_per_sr": null, "total_efficiency_1e-9_per_cm_per_sr": null, "lines": [{"frequency_cm-1": 24, "symmetry": "B3g", "kinetic_energy_and_motion": "Pr 96%"}, {"frequency_cm-1": 38, "symmetry": "B2g", "kinetic_energy_and_motion": "Pr 70%, Tl 30%"}, {"frequency_cm-1": 44, "symmetry": "Ag", "kinetic_energy_and_motion": "Pr 76%, Tl 24%"}, {"frequency_cm-1": 45, "symmetry": "B3g", "kinetic_energy_and_motion": "Tl 80%, Pr 20%"}, {"frequency_cm-1": 54, "symmetry": "B3g", "kinetic_energy_and_motion": "Tl 74%, Pr 26%"}, {"frequency_cm-1": 60, "symmetry": "B2g", "kinetic_energy_and_motion": "Tl 65%, Pr 35%"}, {"frequency_cm-1": 61, "symmetry": "Ag", "kinetic_energy_and_motion": "Tl 74%, Pr 26%"}, {"frequency_cm-1": 63, "symmetry": "B3g", "kinetic_energy_and_motion": "Pr 86%"}, {"frequency_cm-1": 64, "symmetry": "B2g", "kinetic_energy_and_motion": "Tl 60%, Pr 40%"}, {"frequency_cm-1": 66, "symmetry": "B1g", "kinetic_energy_and_motion": "Pr 100%"}, {"frequency_cm-1": 74, "symmetry": "Ag", "kinetic_energy_and_motion": "Tl 58%, Pr 42%"}, {"frequency_cm-1": 85, "symmetry": "B3g", "kinetic_energy_and_motion": "Pr 82%, Tl 18%"}, {"frequency_cm-1": 92, "symmetry": "B3g", "kinetic_energy_and_motion": "Pr 90%"}, {"frequency_cm-1": 93, "symmetry": "Ag", "kinetic_energy_and_motion": "Pr 88%"}, {"frequency_cm-1": 107, "symmetry": "B2g", "kinetic_energy_and_motion": "Pr 78%, Tl 22%"}, {"frequency_cm-1": 116, "symmetry": "Ag", "kinetic_energy_and_motion": "Pr 77%, Tl 23%"}, {"frequency_cm-1": 128, "symmetry": "Ag", "kinetic_energy_and_motion": "Pr 92%"}, {"frequency_cm-1": 129, "symmetry": "B2g", "kinetic_energy_and_motion": "Pr 77%, Tl 23%"}], "optical_modes_by_where_symmetry_allows_them": {"Raman": "6Ag + B1g + 5B2g + 6B3g", "infrared": "5B1u + 5B2u + 4B3u", "neither Raman nor infrared": "Au"}}, "structure": {"origin_choice": 2, "cell": {"a": 5.666, "b": 6.994, "c": 9.656}, "sites": [["Pr", "2a", 0.25, 0.25, 0.0733], ["Pr", "2b", 0.25, 0.75, 0.4009], ["Pr", "4e", 0.25, 0.5176, 0.736], ["Tl", "2a", 0.25, 0.25, 0.4157], ["Tl", "2b", 0.25, 0.75, 0.0739]], "relaxed_in": "r²SCAN", "starting_structure": "a calculated one from the Materials Project"}, "ground_state": {"method": "r²SCAN", "program": "our DFT code", "energy_above_hull_meV_per_atom": 0, "magnetic_order_without_4f_moments": "ferromagnetic"}, "notes_on_the_results": {"notes": ["In r²SCAN the crystal has no gap, so any laser would be in resonance.", "A separate calculation of its harmonic spectrum, by frozen waves, found no imaginary mode at its own wavevectors.", "The remaining notes are on the crystal's structure and ground state.", "The crystal's relaxation began in space group P6_3/mmc with 6 atoms in the primitive cell, and didn't keep that symmetry."]}, "run_times": {"this_property": ["Our DFT code, r²SCAN finite-difference Γ-point phonons with their ground state (12 atoms, 240 k-points, spin-polarised): 22 min on 16 vCPUs (Intel Xeon)."]}}